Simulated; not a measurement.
{"formula": "Ac2UNpN6", "space_group": "Fm-3m", "property": "effective masses", "method": {"name": "r²SCAN without spin–orbit coupling or phonons, as the bare bands' conductivity masses, averaged over each edge's carriers at 300 K", "program": "The DFT code and BoltzTraP2 26.3.1", "known_error": "We have no test on magnets or on f bands, whose masses depend strongly on the functional."}, "notes": ["The distance to the next band is the least at one k-point, among the states within 0.1 eV of the edge.", "A density-of-states mass is that of one band with both spins which would hold as many carriers.", "The moments are held in their order, which a real crystal may have lost at 300 K. Another order, even of nearly the same energy, can halve or double a heavy mass.", "In reality an actinide's 5f bands are much changed by spin–orbit coupling and by correlation, which are left out, so the figures for any edge that is made of them are only a rough guide.", "The remaining notes are on the crystal's structure and ground state.", "A partly filled 5f shell has several states in r²SCAN, and a calculation can end in one that is up to 0.1 eV per atom above the lowest, with another gap and another ranking of the magnetic orders. In our tests against measurement, r²SCAN bound U₂N₃ too strongly, by 0.12 to 0.15 eV per atom, though it had UN's formation energy right.", "The ground state's moments on neptunium are the spins alone, without the orbital moments that spin–orbit coupling brings. The real moments on neptunium, and their order, may be quite different, or they may vanish.", "r²SCAN puts the filled 5f levels of neptunium too high and the empty ones too low, so the real gap may be much wider than r²SCAN's.", "The ground state's two gaps alone don't show whether spin–orbit coupling has inverted the bands.", "With spin–orbit coupling a gap in r²SCAN is usually too narrow, unless the bands are inverted, so it needn't be nearer the real one than the gap without.", "r²SCAN can choose the wrong magnetic order, or give one to a crystal that really has none."], "caution": "Some of these results are doubtful; see the notes after them.", "structure": {"cell": {"a": 8.579}, "sites": [["Ac", "8c", 0.25, 0.25, 0.25], ["U", "4a", 0, 0, 0], ["Np", "4b", 0.5, 0.5, 0.5], ["N", "24e", 0.2507, 0, 0]], "relaxed_in": "r²SCAN", "starting_structure": "a calculated one from the Alexandria database"}, "values": {"electron_mass_mₑ": 1.6, "electron_density_of_states_mass_mₑ": 1.4, "effective_density_of_conduction_states_at_300_K_per_cm3": 4.2e+19, "conduction_bottom_at": "Γ", "distance_to_the_next_conduction_band_of_its_spin_eV": 0.0, "distance_to_the_conduction_bottom_of_the_other_spin_eV": 0.1, "hole_mass_mₑ": 0.79, "hole_density_of_states_mass_mₑ": 1.0, "effective_density_of_valence_states_at_300_K_per_cm3": 2.6e+19, "valence_top_at": "Γ", "distance_to_the_next_valence_band_of_its_spin_eV": 0.0, "distance_to_the_valence_top_of_the_other_spin_eV": 0.16}, "ground_state": {"method": "r²SCAN", "program": "dft", "energy_above_hull_meV_per_atom": 43, "magnetic_order": "ferromagnetic", "kind_of_order_is_decided_in_this_method": false}, "notes_on_the_results": {"notes": ["Spin–orbit coupling, which is left out, takes much of r²SCAN's gap, so the real masses may be far from these, and even several times lighter.", "Three bands of one spin meet at the conduction bottom, to within 5 meV.", "Three bands of one spin meet at the valence top, to within 5 meV.", "HSE06 puts a band edge in another valley, so the masses may differ from these.", "HSE06 puts the valence top in the other spin, so the holes' masses may differ from these.", "The remaining notes are on the crystal's structure and ground state.", "The magnetic order is undecided, since the lowest states are too close to rank with confidence.", "The gap depends on the order: in r²SCAN and on the same k-points, another state, with opposed spins and no net moment, has a gap that is 0.16 eV wider."]}, "run_times": {"this_property": ["r²SCAN single point with band energies, 2 runs (10 atoms, 8×8×8 k-mesh, spin-polarised): 59 s (bands at 20 k-points) and 85 s (bands at 34 k-points) on 4 vCPUs (Intel Xeon).", "r²SCAN single point with band energies, 4 runs (10 atoms, 8×8×8 k-mesh, spin-polarised): from 15 s (bands at 72 k-points) to 49 s (bands at 320 k-points) on 16 vCPUs (Intel Xeon), summing to 2.0 min.", "BoltzTraP2, band interpolation and Boltzmann transport (10 atoms, 27 bands, 166 irreducible k-points): 22 s on 4 vCPUs (AMD EPYC).", "Together these used 43 vCPU-minutes."]}}